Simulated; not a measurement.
{"formula": "FrH2Cl3", "space_group": "C2/c", "property": "relaxed structure and formation energy", "method": {"name": "r²SCAN+rVV10", "program": "dft", "known_error": "On compounds with a large volume per atom in our tests, it missed measured formation enthalpies by 0.06 eV per atom and volumes by 1.7% on average."}, "notes": ["The values with spin–orbit coupling rest on a further run, with no atom moved. All the others leave it out.", "The hull is built from a list of measured and predicted phases of these elements, in the same method. Most of those were relaxed by a learned potential and then loosely by DFT, which in a few left the potential's cell as it was.", "The formation energy leaves out zero-point energy, which matters with so much hydrogen.", "A label such as Cl1 counts that element's sites, in the structure's order.", "The formation energy is relative to bcc Fr (a calculated form, as the solid has never been made), H₂ molecules and Cl₂ molecules.", "Nearly all the compounds of Fr from which the hull is built are copies of like elements' compounds, so a missing competing phase is likelier than usual.", "Francium has no stable isotope, so this crystal is radioactive.", "The gap of a halide in r²SCAN+rVV10 is typically 25 to 35% too narrow, by our tests."], "caution": "Some of these results are doubtful; see the notes after them.", "structure": {"cell": {"a": 11.575, "b": 8.16, "c": 7.394, "beta": 123.17}, "sites": [["Fr", "4e", 0, 0.2014, 0.25], ["H", "8f", 0.127, 0.3724, 0.7603], ["Cl", "4e", 0, 0.7709, 0.25], ["Cl", "8f", 0.2082, 0.4788, 0.731]], "relaxed_in": "r²SCAN+rVV10", "before_relaxation": {"source": "a guess, made by putting other elements into another crystal's structure, with its cell estimated from like compounds, by learned potentials and a fit to DFT's volumes", "space_group": "C2/c", "cell": {"a": 11.111, "b": 8.624, "c": 7.366, "beta": 104.48}, "sites": [["Fr", "4e", 0, 0.2347, 0.25], ["H", "8f", 0.1156, 0.3239, 0.7106], ["Cl", "4e", 0, 0.8253, 0.25], ["Cl", "8f", 0.1908, 0.4347, 0.6592]]}}, "values": {"formation_energy_eV_per_atom": -1.226, "energy_above_hull_meV_per_atom": 0, "band_gap_eV": 5.83, "gap_is_direct": true, "least_direct_gap_eV": 5.83, "density_g_per_cm3": 3.76, "volume_Å3_per_atom": 24.36, "magnetic_order": "none", "formation_energy_with_spin_orbit_eV_per_atom": -1.225, "band_gap_with_spin_orbit_eV": 5.83, "least_direct_gap_with_spin_orbit_eV": 5.83, "dimensions_of_bonding": 3, "is_polar": false, "nearest_neighbours_Å": {"H–Cl": 1.38, "Fr–Cl": 3.51}, "neighbours": {"Fr": "11 Cl at 3.51 to 3.91 Å [1 more Cl at 4.65 Å]", "H": "1 Cl at 1.38 Å, facing 1 Cl at 1.85 Å (Cl–H···Cl 170°)", "Cl1": "2 H at 1.85 Å (bonded to other atoms) and 3 Fr (1 at 3.51 and 2 at 3.70 Å)", "Cl2": "1 H at 1.38 Å and 4 Fr at 3.61 to 3.91 Å"}, "lowest_mixture_of_other_formulas": [{"formula": "FrHCl2", "space_group": "Immm", "share_of_atoms": 0.667, "formation_energy_eV_per_atom": -1.464, "structure_is_by_analogy": true}, {"formula": "HCl", "space_group": "Cmc2_1", "share_of_atoms": 0.333, "formation_energy_eV_per_atom": -0.632, "structure_is_from": "the Materials Project"}], "energy_above_that_mixture_meV_per_atom": -39}, "notes_on_the_results": {"notes": ["DFT reaches this structure both by itself and after a learned potential has taken the relaxation's first steps. No distortion of lower symmetry was looked for, except any that an order of spins or orbitals brings, so the crystal may be unstable against one.", "The crystal's relaxation moved far from the starting structure.", "No moments survive from a start with parallel spins.", "The band gap is direct, at Γ."]}, "run_times": {"relaxation_and_ground_state": ["The learned potential PET-MAD, first guess at the structure, which DFT may not use (12 atoms): 16 s on 4 vCPUs (AMD EPYC).", "r²SCAN+rVV10 single point, 3 runs (12 atoms): from 18 s (24 k-points) to 74 s (30 k-points, spin-polarised) on 4 vCPUs (AMD EPYC), summing to 2.6 min.", "r²SCAN+rVV10 single point (12 atoms, 144 k-points): 11 s on 16 vCPUs (AMD EPYC).", "r²SCAN+rVV10 relaxation, 3 runs (12 atoms): from 12 s (24 k-points, 2 steps) to 2.5 min (30 k-points, 21 steps) on 16 vCPUs (AMD EPYC), summing to 3.0 min.", "r²SCAN+rVV10 relaxation (12 atoms, 18 k-points, 11 steps): 2.7 min on 4 vCPUs (AMD EPYC).", "r²SCAN+rVV10 single point with band energies (12 atoms, 36 k-points, bands at 60 k-points): 10 s on 16 vCPUs (AMD EPYC).", "r²SCAN+rVV10 single point with band energies (12 atoms, 36 k-points, bands at 5 k-points): 23 s on 4 vCPUs (AMD EPYC).", "r²SCAN+rVV10+SOC single point with band energies (12 atoms, 24 k-points, bands at 11 k-points): 29 s on 16 vCPUs (AMD EPYC).", "Together these used 85 vCPU-minutes."]}}